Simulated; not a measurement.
{"formula": "Co6GaAl5", "space_group": "Cmmm", "property": "surface energy and work function", "of": {"face": "(0 1 0)", "terminations": ["Co2GaAl, with Co2Al2 at 2.02 Å beneath it as cut", "Co2Al2, with Co2Al2 at 2.01 Å beneath it as cut"]}, "method": {"name": "r²SCAN on a slab", "program": "dft", "known_error": "In our r²SCAN tests on four faces of Fe and Ni, work functions were 0.25 to 1.0 eV too low, and Fe's mean surface energy matched measurement; other magnets' are untested."}, "notes": ["The slab was started in the crystal's magnetic order, and no other was tried at the face.", "The surface stress is rough: in our test on one face of a metal, it went from 0.8 to 1.9 N/m with the mesh and the thickness.", "The moments are sizes, for each element's outermost atoms, however deep those lie. Each is within a sphere whose radius is about 0.4 of its atom's shortest bond, so a change in that bond at the face changes the value by that alone.", "The cut breaks 26.5 Co–Al (2.46 to 2.47 Å), 17.6 Co–Co (2.81 to 2.89 Å), 8.8 Al–Al (2.81 to 2.90 Å), 8.8 Co–Ga (2.46 Å) and 4.4 Ga–Al (2.82 Å) bonds per nm², for the two new faces together.", "The slab's two sides differ, so its energy and stress are their means, and any pair of numbers is in the order of the terminations.", "The slab is bare and stoichiometric. A learned potential (PET-OMat) chose its cut and starting positions, from which r²SCAN relaxed it, with its middle held. A reconstruction may have been missed, and no other thickness was tried.", "The remaining notes are on the crystal's structure and ground state.", "r²SCAN can give a metal moments that are too large, or that the real one lacks, and can choose the wrong order."], "caution": "The crystal's structure or ground state is in some doubt; see the notes after the results.", "values": {"mean_surface_energy_J_per_m2": 2.16, "work_function_eV": [4.73, 4.76], "mean_tensile_surface_stress_averaged_over_directions_N_per_m": 2.5, "outer_atoms_move_out_from_slab_middle_A": [{"Ga": 0.13, "Al": 0.04, "Co": -0.04}, {"Al": 0.06, "Co": -0.04}], "moment_within_spheres_of_topmost_atoms_μB": [{"Co": 1.23}, {"Co": 1.16}], "their_moment_within_spheres_in_the_crystal_μB": [{"Co": 0.66}, {"Co": 0.62}]}, "structure": {"cell": {"a": 4.032, "b": 12.099, "c": 5.622}, "sites": [["Co", "4k", 0, 0, 0.2498], ["Co", "8n", 0, 0.3334, 0.2501], ["Ga", "2b", 0.5, 0, 0], ["Al", "2c", 0.5, 0, 0.5], ["Al", "4i", 0, 0.1678, 0], ["Al", "4j", 0, 0.1669, 0.5]], "relaxed_in": "r²SCAN", "starting_structure": "a calculated one from the Alexandria database", "slab": {"atoms": 48, "thickness_A": 12.1, "surface_cell": {"a": 5.62, "b": 8.06, "gamma": 90.0}}}, "ground_state": {"method": "r²SCAN", "program": "dft", "energy_above_hull_meV_per_atom": 0, "magnetic_order": "antiferromagnetic"}, "notes_on_the_results": {"notes": ["The remaining notes are on the crystal's structure and ground state.", "In its magnetic order, a distortion strains the crystal by up to 1.5%, which is averaged out in the structure that is given."]}, "run_times": {"this_property": ["The learned potential PET-OMat, first guess at the structure, which DFT may not use (24 atoms): 8 s on 4 vCPUs (AMD EPYC).", "The learned potential PET-OMat, screening and relaxations of candidate slabs, 4 runs: from 43 s (at most 96 atoms, 1 face) to 2.8 min (at most 96 atoms, 10 faces) on 16 vCPUs, summing to 5.8 min.", "r²SCAN relaxation in a fixed cell, 6 runs (spin-polarised, cell with vacuum, 5 steps): from 92 s (48 atoms, 35 k-points) to 18 min (72 atoms, 25 k-points) on 16 vCPUs (Intel Xeon), summing to 46 min.", "r²SCAN single point, 9 runs (spin-polarised): from 46 s (24 atoms, 770 k-points) to 16 min (72 atoms, 49 k-points, cell with vacuum) on 16 vCPUs, summing to 62 min.", "Together these used 30 vCPU-hours.", "These runs were for 6 cuts of its faces together."]}}